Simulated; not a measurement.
{"formula": "BaIn2As2O7", "space_group": "R32", "property": "orbital make-up of the electronic states", "method": {"name": "r²SCAN, with Löwdin's projections of the states", "program": "our DFT code", "known_error": "In our tests on 61 crystals, our DFT code and VASP agreed within 0.05 eV on a centre and 1 point on a share nine times in ten, but another choice of orbitals often changes a share by 10 to 60% of itself, and typically moves a centre by 0.1 eV, or by 0.3 for an early metal's d and 0.7 for a metal's p."}, "notes": ["Our DFT code projects the states on free atoms' orbitals, made orthogonal by Löwdin's method, and our own script averages over energy, so counts and shares are approximate.", "A shell's centre is the mean energy of the middle 80% of its filled states, over all its element's atoms, and its marks are the means around their 10% and 90% points. Its count includes its share of the bonds, so a formally empty shell has one too.", "What a shell has below the lowest energy that is counted, as in the 2s bands of N, O and F, is left out, so its count can be short.", "Energies are from the valence-band top, and states are counted down to −12 eV, or −17 for Ba 5p, In 5s and As 4s. A shell may have gaps between its marks, so its centre is a mean and needn't be a level. Weight in a distant band can pull a mark far out, and the centre too.", "The shares of the highest filled and the lowest empty state are means over any states that are degenerate with them. Those within 0.3 eV can differ, since a flatter band nearby can outweigh that state.", "The rest of the states lies in shells that aren't named, such as most elements' outer s, or in no orbital, as between the atoms. Most metals' empty p shells aren't projected on, so their neighbours' counts and shares take in part of that weight.", "The empty d shell of Ba is projected on for the shares, and not for the counts.", "The d shell of Ba is wide enough to take in part of the neighbours' states, so its weight in the filled states can be too high.", "These states are calculated without spin–orbit coupling, which would split Ba 5p and In 5p.", "The remaining notes are on the crystal's structure and ground state.", "The gap in r²SCAN is typically 20 to 30% too narrow, by our tests."], "structure": {"cell": {"a": 5.569, "c": 26.975}, "sites": [["Ba", "3a", 0, 0, 0], ["In", "6c", 0, 0, 0.4275], ["As", "6c", 0, 0, 0.2388], ["O", "3b", 0, 0, 0.5], ["O", "18f", 0.0423, 0.2964, 0.2716]], "relaxed_in": "r²SCAN", "starting_structure": "a calculated one from the Open Quantum Materials Database"}, "values": {"filled_shells": {"Ba 5p": {"electrons_per_atom": 5.9, "centre_eV": -11.06, "lower_mark_eV": -11.1, "upper_mark_eV": -10.3}, "In 5s": {"electrons_per_atom": 0.6, "centre_eV": -5.15, "lower_mark_eV": -6.7, "upper_mark_eV": -3.1}, "In 5p": {"electrons_per_atom": 0.8, "centre_eV": -3.06, "lower_mark_eV": -5.6, "upper_mark_eV": -1.1}, "As 4s": {"electrons_per_atom": 1.3, "centre_eV": -6.6, "lower_mark_eV": -9.5, "upper_mark_eV": -0.1}, "As 4p": {"electrons_per_atom": 1.7, "centre_eV": -3.48, "lower_mark_eV": -5.2, "upper_mark_eV": -0.2}, "O 2p": {"electrons_per_atom": 5.0, "centre_eV": -2.55, "lower_mark_eV": -5.6, "upper_mark_eV": -0.5}}, "shares_within_0.3_eV_of_the_valence_band_top_percent": {"O 2p": 65, "As 4p": 16, "As 4s": 13, "Ba 5d": 2, "the rest": 3}, "shares_within_0.3_eV_of_the_conduction_band_bottom_percent": {"In 5s": 35, "O 2p": 20, "As 4p": 16, "Ba 5d": 5, "In 5p": 5, "As 4s": 1, "the rest": 18}, "shares_of_the_highest_filled_state_percent": {"O 2p": 69, "As 4p": 15, "As 4s": 12, "Ba 5d": 2, "the rest": 2}, "shares_of_the_lowest_empty_state_percent": {"In 5s": 41, "As 4p": 12, "O 2p": 9, "As 4s": 2, "Ba 5d": 1, "the rest": 35}}, "ground_state": {"method": "r²SCAN", "program": "our DFT code", "energy_above_hull_meV_per_atom": 138, "magnetic_order": "none"}, "notes_on_the_results": {"notes": ["The highest energy at which Ba 5p holds most of the states is −10.98 eV, and the next band begins 1.80 eV above that."]}, "run_times": {"this_property": ["Our DFT code, r²SCAN single point with density of states, 2 runs (12 atoms, 6×6×6 k-mesh, 12×12×12 k-mesh for the density of states): 23 to 42 s each on 16 vCPUs.", "Of these, the runs added for the analysis of the shells (methods run: r²SCAN) used 11 vCPU-minutes.", "Of these, the runs added for the analysis of the band edges (methods run: r²SCAN) used 6.1 vCPU-minutes.", "A calculation may also rest on runs that weren't added for it."]}}